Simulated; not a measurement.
{"formula": "SbCl2F5", "space_group": "P-1", "property": "spin–orbit splittings at the band edges", "method": {"name": "r²SCAN with spin–orbit coupling", "program": "dft", "known_error": "In our tests on 11 semiconductors with no atom heavier than tellurium, r²SCAN's split-off energies were typically 5% under the measured ones (in Carrier and Wei, arXiv:cond-mat/0403409), while its gaps are usually too narrow, and its spin splittings have had only one test against measurement (Sakano et al., arXiv:1205.3005)."}, "notes": ["The bands, and so the gap, were made self-consistent with spin–orbit coupling, with no atom moved.", "The crystal has an inversion, which with time reversal keeps every level twofold, so no band's spins are split.", "Coordinates of k are in the reciprocal axes of the conventional cell.", "The remaining notes are on the crystal's structure and ground state.", "The gap of a halide in r²SCAN+rVV10 is typically 25 to 35% too narrow, by our tests."], "values": {"r²SCAN_gap_without_the_coupling_eV": 2.02, "r²SCAN_gap_with_the_coupling_eV": 2.01, "valence_top_at": "near k = (0.22, −0.33, 0.56)", "conduction_bottom_at": "Γ", "valence_spin_splitting_meV": 0, "valence_spin_splitting_coefficient_α_eV_Å": 0, "conduction_spin_splitting_meV": 0, "conduction_spin_splitting_coefficient_α_eV_Å": 0}, "structure": {"cell": {"a": 4.041, "b": 6.315, "c": 6.211, "alpha": 99.54, "beta": 89.97, "gamma": 85.64}, "sites": [["Sb", "1a", 0, 0, 0], ["Cl", "2i", 0.3997, 0.5339, 0.3619], ["F", "1d", 0.5, 0, 0], ["F", "2i", 0.0347, 0.7114, 0.0296], ["F", "2i", 0.0099, 0.9233, 0.6992]], "relaxed_in": "r²SCAN+rVV10", "starting_structure": "a calculated one from the Alexandria database"}, "ground_state": {"method": "r²SCAN+rVV10", "program": "dft", "energy_above_hull_meV_per_atom": 40, "magnetic_order": "none"}, "notes_on_the_results": {"notes": ["Without the coupling, neither edge is a threefold level that lies clear of the other bands, so no split-off energy is given."]}, "run_times": {"this_property": ["r²SCAN single point, 2 runs (8 atoms): 11 s (60 k-points) and 13 s (240 k-points) on 4 vCPUs (Intel Xeon).", "r²SCAN single point with band energies (8 atoms, 60 k-points, bands at 225 k-points): 10 s on 16 vCPUs (Intel Xeon).", "r²SCAN single point with band energies (8 atoms, 60 k-points, bands at 22 k-points): 7 s on 4 vCPUs (Intel Xeon).", "r²SCAN+SOC single point with band energies (8 atoms, 60 k-points, with a search for the band edges over many further k-points): 12 s on 16 vCPUs (Intel Xeon).", "Together these used 7.9 vCPU-minutes."]}}